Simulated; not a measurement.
{"formula": "KCoTaSe3", "space_group": "P2_1/m", "property": "orbital make-up of the electronic states", "method": {"name": "r²SCAN, with Löwdin's projections of the states", "program": "our DFT code", "known_error": "In our tests on 61 crystals, our DFT code and VASP agreed within 0.05 eV on a centre and 1 point on a share nine times in ten, but another choice of orbitals often changes a share by 10 to 60% of itself, and typically moves a centre by 0.1 eV, or by 0.3 for an early metal's d and 0.7 for a metal's p."}, "notes": ["Our DFT code projects the states on free atoms' orbitals, made orthogonal by Löwdin's method, and our own script averages over energy, so counts and shares are approximate.", "A shell's centre is the mean energy of the middle 80% of its filled states, over all its element's atoms, and its marks are the means around their 10% and 90% points. Its count includes its share of the bonds, so a formally empty shell has one too.", "Energies are from the Fermi level, and states are counted down to −12 eV, or −17 for K 3p, Ta 5d and Se 4p. A shell may have gaps between its marks, so its centre is a mean and needn't be a level. Weight in a distant band can pull a mark far out, and the centre too.", "Densities of states are of both spins, and are converged to about 5%, except beside narrow peaks and in dips. Those at the Fermi level are averaged over about 0.1 eV, so beside a steep edge they take in its tail.", "The empty d shell of K isn't projected on, though those of Ca, Sr and Ba are. So the other atoms' figures take in part of that weight, and can read up to about a fifth higher than they would beside one of those three.", "The rest of the states lies in shells that aren't named, such as most elements' outer s, or in no orbital, as between the atoms. Most metals' empty p shells aren't projected on, so their neighbours' counts and shares take in part of that weight.", "These states are calculated without spin–orbit coupling, which would split Se 4p and Ta 5d.", "The remaining notes are on the crystal's structure and ground state.", "r²SCAN can give a metal moments that are too large, or that the real one lacks, and can choose the wrong order.", "r²SCAN puts the magnetic metals Cr, Fe and Co too low in energy beside many of their compounds, so this crystal's energy above the hull may be too high."], "caution": "The crystal's structure or ground state is in some doubt; see the notes after the results.", "structure": {"cell": {"a": 8.592, "b": 3.661, "c": 9.703, "beta": 115.23}, "sites": [["K", "2e", 0.2505, 0.25, 0.2661], ["Co", "2e", 0.0862, 0.25, 0.6079], ["Ta", "2e", 0.707, 0.25, 0.1785], ["Se", "2e", 0.1006, 0.25, 0.8575], ["Se", "2e", 0.5372, 0.25, 0.8679], ["Se", "2e", 0.7722, 0.25, 0.4568]], "relaxed_in": "r²SCAN", "starting_structure": "a calculated one from the Alexandria database"}, "values": {"filled_shells": {"K 3p": {"electrons_per_atom": 6.0, "centre_eV": -15.17, "lower_mark_eV": -15.4, "upper_mark_eV": -14.8}, "Co 3d": {"electrons_per_atom": 7.8, "centre_eV": -2.34, "lower_mark_eV": -4.6, "upper_mark_eV": -0.8}, "Ta 5d": {"electrons_per_atom": 3.8, "centre_eV": null, "lower_mark_eV": null, "upper_mark_eV": -0.9}, "Se 4p": {"electrons_per_atom": 4.7, "centre_eV": -4.02, "lower_mark_eV": -5.9, "upper_mark_eV": -1.8}}, "states_at_the_fermi_level_per_eV_per_atom": 0.14, "mean_states_per_eV_per_atom_in_ranges_from_the_fermi_level": {"−1.5 to 0 eV": 0.44, "−0.3 to 0 eV": 0.24, "0 to 0.3 eV": 0.09, "0 to 1.5 eV": 0.49}, "shares_at_the_fermi_level_percent": {"Co 3d": 43, "Ta 5d": 41, "Se 4p": 10, "the rest": 6}, "states_at_the_fermi_level_per_eV_per_atom_of_its_element": {"Co 3d": 0.35, "Ta 5d": 0.33, "Se 4p": 0.027}}, "ground_state": {"method": "r²SCAN", "program": "our DFT code", "energy_above_hull_meV_per_atom": 24, "magnetic_order": "antiferromagnetic", "kind_of_order_is_decided_in_this_method": false}, "notes_on_the_results": {"notes": ["Part of Ta 5d lies far down, among the s bands, which pull its lower mark down to −9.0 eV, and can pull its centre too, which comes out at −3.62 eV, so neither is given as a value.", "Within 1.5 eV of the Fermi level the density of states, per eV and atom and averaged over about 0.1 eV, is highest (1.00) at the lower end of that range. Within 1.5 eV of the Fermi level it is lowest (0.077) at +0.15 eV.", "The remaining notes are on the crystal's structure and ground state.", "The magnetic order is undecided, since the lowest states are too close to rank with confidence.", "The ground state's bands, in r²SCAN, touch or overlap only slightly, and that functional can close a real gap."]}, "run_times": {"this_property": ["Our DFT code, r²SCAN single point with density of states (24 atoms, 120 k-points, 630-point k-mesh for the density of states, spin-polarised): 4.8 min on 16 vCPUs (Intel Xeon)."]}}